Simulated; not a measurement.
{"formula": "CaB3O3(OH)5·H2O", "space_group": "P-1", "property": "infrared spectrum", "method": {"name": "r²SCAN+rVV10, from the harmonic vibrations at Γ and the Born charges, with the response to a field in r²SCAN", "program": "dft", "known_error": "In our tests of r²SCAN on 200 measured infrared and Raman lines of 41 crystals, half of the frequencies were within 1.6% and nine in ten within 7%, soft ones worst, but no intensity was compared with a measurement."}, "notes": ["By symmetry, the optical modes are 60Ag, seen in Raman spectra alone; and 57Au, seen in infrared spectra alone.", "Only a few kinds of bond are examined in naming a mode's motion, so it may also stretch others.", "The lines are at their harmonic, transverse frequencies. Stability away from Γ wasn't calculated. Intensities are areas, averaged over directions and for a mole of the formula as it's written. A relative one has the largest as 100, and is null where symmetry forbids the line. Only the main shares of the kinetic energy are given.", "Harmonic stretches of bonds to H lie several per cent above the real ones.", "The remaining notes are on the crystal's structure and ground state.", "The gap in r²SCAN+rVV10 is typically 20 to 30% too narrow, by our tests."], "values": {"infrared_active_lines": 57, "strongest_line_cm-1": 3483, "its_intensity_km_per_mol": 3287, "total_intensity_km_per_mol": 18513, "highest_polar_longitudinal_frequency_cm-1": 3749, "lines": [{"frequency_cm-1": 92, "symmetry": "Ag", "relative_intensity": null, "raman_active": true, "kinetic_energy": "O 67%, Ca 15%"}, {"frequency_cm-1": 107, "symmetry": "Au", "relative_intensity": 0, "raman_active": false, "kinetic_energy": "O 73%, Ca 16%"}, {"frequency_cm-1": 107, "symmetry": "Ag", "relative_intensity": null, "raman_active": true, "kinetic_energy": "O 72%, Ca 16%"}, {"frequency_cm-1": 129, "symmetry": "Ag", "relative_intensity": null, "raman_active": true, "kinetic_energy": "O 76%"}, {"frequency_cm-1": 137, "symmetry": "Ag", "relative_intensity": null, "raman_active": true, "kinetic_energy": "O 68%, Ca 20%"}, {"frequency_cm-1": 150, "symmetry": "Au", "relative_intensity": 0, "raman_active": false, "kinetic_energy": "O 92%", "motion": "bends H₅B₃O₈ groups"}, {"frequency_cm-1": 151, "symmetry": "Ag", "relative_intensity": null, "raman_active": true, "kinetic_energy": "O 78%"}, {"frequency_cm-1": 155, "symmetry": "Au", "relative_intensity": 0, "raman_active": false, "kinetic_energy": "O 88%"}, {"frequency_cm-1": 169, "symmetry": "Au", "relative_intensity": 0, "raman_active": false, "kinetic_energy": "O 78%", "motion": "turns H₅B₃O₈ groups"}, {"frequency_cm-1": 172, "symmetry": "Ag", "relative_intensity": null, "raman_active": true, "kinetic_energy": "O 84%"}, {"frequency_cm-1": 179, "symmetry": "Ag", "relative_intensity": null, "raman_active": true, "kinetic_energy": "O 81%"}, {"frequency_cm-1": 184, "symmetry": "Au", "relative_intensity": 1, "raman_active": false, "kinetic_energy": "O 57%, Ca 33%"}, {"frequency_cm-1": 195, "symmetry": "Ag", "relative_intensity": null, "raman_active": true, "kinetic_energy": "O 68%, Ca 23%"}, {"frequency_cm-1": 203, "symmetry": "Au", "relative_intensity": 0, "raman_active": false, "kinetic_energy": "O 89%", "motion": "bends H₅B₃O₈ groups"}, {"frequency_cm-1": 205, "symmetry": "Ag", "relative_intensity": null, "raman_active": true, "kinetic_energy": "O 77%"}, {"frequency_cm-1": 209, "symmetry": "Ag", "relative_intensity": null, "raman_active": true, "kinetic_energy": "O 71%, Ca 19%"}, {"frequency_cm-1": 215, "symmetry": "Au", "relative_intensity": 0, "raman_active": false, "kinetic_energy": "O 64%, Ca 28%"}, {"frequency_cm-1": 226, "symmetry": "Ag", "relative_intensity": null, "raman_active": true, "kinetic_energy": "O 83%", "motion": "shifts H₂O groups"}, {"frequency_cm-1": 243, "symmetry": "Ag", "relative_intensity": null, "raman_active": true, "kinetic_energy": "O 59%, Ca 33%"}, {"frequency_cm-1": 248, "symmetry": "Au", "relative_intensity": 4, "raman_active": false, "kinetic_energy": "O 60%, Ca 32%"}, {"frequency_cm-1": 250, "symmetry": "Ag", "relative_intensity": null, "raman_active": true, "kinetic_energy": "Ca 55%, O 40%"}, {"frequency_cm-1": 257, "symmetry": "Au", "relative_intensity": 0, "raman_active": false, "kinetic_energy": "O 84%"}, {"frequency_cm-1": 263, "symmetry": "Au", "relative_intensity": 2, "raman_active": false, "kinetic_energy": "O 66%, Ca 23%"}, {"frequency_cm-1": 276, "symmetry": "Ag", "relative_intensity": null, "raman_active": true, "kinetic_energy": "O 65%, Ca 29%"}, {"frequency_cm-1": 280, "symmetry": "Au", "relative_intensity": 2, "raman_active": false, "kinetic_energy": "O 53%, Ca 38%"}, {"frequency_cm-1": 307, "symmetry": "Au", "relative_intensity": 2, "raman_active": false, "kinetic_energy": "O 67%, Ca 27%"}, {"frequency_cm-1": 324, "symmetry": "Ag", "relative_intensity": null, "raman_active": true, "kinetic_energy": "O 69%, Ca 23%"}, {"frequency_cm-1": 347, "symmetry": "Ag", "relative_intensity": null, "raman_active": true, "kinetic_energy": "O 90%", "motion": "bends H₅B₃O₈ groups"}, {"frequency_cm-1": 348, "symmetry": "Au", "relative_intensity": 0, "raman_active": false, "kinetic_energy": "O 91%", "motion": "bends H₅B₃O₈ groups"}, {"frequency_cm-1": 349, "symmetry": "Au", "relative_intensity": 3, "raman_active": false, "kinetic_energy": "O 80%", "motion": "bends H₅B₃O₈ groups"}, {"frequency_cm-1": 354, "symmetry": "Ag", "relative_intensity": null, "raman_active": true, "kinetic_energy": "O 87%", "motion": "bends H₅B₃O₈ groups"}, {"frequency_cm-1": 371, "symmetry": "Au", "relative_intensity": 0, "raman_active": false, "kinetic_energy": "O 90%", "motion": "bends H₅B₃O₈ groups"}, {"frequency_cm-1": 382, "symmetry": "Ag", "relative_intensity": null, "raman_active": true, "kinetic_energy": "O 89%", "motion": "bends H₅B₃O₈ groups"}, {"frequency_cm-1": 390, "symmetry": "Au", "relative_intensity": 1, "raman_active": false, "kinetic_energy": "O 84%", "motion": "bends H₅B₃O₈ groups"}, {"frequency_cm-1": 400, "symmetry": "Ag", "relative_intensity": null, "raman_active": true, "kinetic_energy": "O 83%", "motion": "bends H₅B₃O₈ groups"}, {"frequency_cm-1": 404, "symmetry": "Au", "relative_intensity": 2, "raman_active": false, "kinetic_energy": "O 87%", "motion": "bends H₅B₃O₈ groups"}, {"frequency_cm-1": 407, "symmetry": "Ag", "relative_intensity": null, "raman_active": true, "kinetic_energy": "O 85%", "motion": "bends H₅B₃O₈ groups"}, {"frequency_cm-1": 439, "symmetry": "Au", "relative_intensity": 0, "raman_active": false, "kinetic_energy": "O 83%", "motion": "bends H₅B₃O₈ groups"}, {"frequency_cm-1": 443, "symmetry": "Ag", "relative_intensity": null, "raman_active": true, "kinetic_energy": "O 85%", "motion": "bends H₅B₃O₈ groups"}, {"frequency_cm-1": 475, "symmetry": "Au", "relative_intensity": 1, "raman_active": false, "kinetic_energy": "O 82%", "motion": "bends H₅B₃O₈ groups"}, {"frequency_cm-1": 478, "symmetry": "Ag", "relative_intensity": null, "raman_active": true, "kinetic_energy": "O 80%", "motion": "bends H₅B₃O₈ groups"}, {"frequency_cm-1": 499, "symmetry": "Ag", "relative_intensity": null, "raman_active": true, "kinetic_energy": "O 78%", "motion": "bends H₅B₃O₈ groups"}, {"frequency_cm-1": 511, "symmetry": "Au", "relative_intensity": 1, "raman_active": false, "kinetic_energy": "O 77%", "motion": "bends H₅B₃O₈ groups"}, {"frequency_cm-1": 532, "symmetry": "Ag", "relative_intensity": null, "raman_active": true, "kinetic_energy": "O 78%", "motion": "bends H₅B₃O₈ groups"}, {"frequency_cm-1": 535, "symmetry": "Au", "relative_intensity": 3, "raman_active": false, "kinetic_energy": "O 70%, H 20%", "motion": "bends H₅B₃O₈ groups"}, {"frequency_cm-1": 563, "symmetry": "Ag", "relative_intensity": null, "raman_active": true, "kinetic_energy": "O 55%, H 38%", "motion": "bends H₅B₃O₈ groups"}, {"frequency_cm-1": 564, "symmetry": "Au", "relative_intensity": 2, "raman_active": false, "kinetic_energy": "H 48%, O 40%", "motion": "bends H₅B₃O₈ groups"}, {"frequency_cm-1": 577, "symmetry": "Au", "relative_intensity": 0, "raman_active": false, "kinetic_energy": "O 70%, H 21%", "motion": "bends H₅B₃O₈ groups"}, {"frequency_cm-1": 582, "symmetry": "Ag", "relative_intensity": null, "raman_active": true, "kinetic_energy": "H 60%, O 36%", "motion": "bends H₅B₃O₈ groups"}, {"frequency_cm-1": 600, "symmetry": "Ag", "relative_intensity": null, "raman_active": true, "kinetic_energy": "O 48%, B 28%, H 24%", "motion": "bends H₅B₃O₈ groups"}, {"frequency_cm-1": 613, "symmetry": "Ag", "relative_intensity": null, "raman_active": true, "kinetic_energy": "O 65%, H 21%", "motion": "bends H₅B₃O₈ groups"}, {"frequency_cm-1": 615, "symmetry": "Au", "relative_intensity": 0, "raman_active": false, "kinetic_energy": "O 55%, B 25%, H 20%", "motion": "bends H₅B₃O₈ groups"}, {"frequency_cm-1": 634, "symmetry": "Au", "relative_intensity": 0, "raman_active": false, "kinetic_energy": "O 58%, H 31%", "motion": "bends H₅B₃O₈ groups"}, {"frequency_cm-1": 636, "symmetry": "Ag", "relative_intensity": null, "raman_active": true, "kinetic_energy": "H 80%, O 16%", "motion": "turns H₂O groups"}, {"frequency_cm-1": 660, "symmetry": "Au", "relative_intensity": 5, "raman_active": false, "kinetic_energy": "H 80%", "motion": "bends H₅B₃O₈ groups"}, {"frequency_cm-1": 663, "symmetry": "Ag", "relative_intensity": null, "raman_active": true, "kinetic_energy": "B 56%, O 26%, H 18%", "motion": "bends H₅B₃O₈ groups"}, {"frequency_cm-1": 668, "symmetry": "Au", "relative_intensity": 10, "raman_active": false, "kinetic_energy": "B 55%, O 32%", "motion": "bends H₅B₃O₈ groups"}, {"frequency_cm-1": 707, "symmetry": "Au", "relative_intensity": 7, "raman_active": false, "kinetic_energy": "H 87%", "motion": "bends H₅B₃O₈ groups"}, {"frequency_cm-1": 719, "symmetry": "Ag", "relative_intensity": null, "raman_active": true, "kinetic_energy": "O 58%, H 40%", "motion": "bends H₅B₃O₈ groups"}, {"frequency_cm-1": 725, "symmetry": "Au", "relative_intensity": 0, "raman_active": false, "kinetic_energy": "O 57%, H 35%", "motion": "bends H₅B₃O₈ groups"}, {"frequency_cm-1": 734, "symmetry": "Au", "relative_intensity": 8, "raman_active": false, "kinetic_energy": "H 56%, O 40%", "motion": "bends H₅B₃O₈ groups"}, {"frequency_cm-1": 734, "symmetry": "Ag", "relative_intensity": null, "raman_active": true, "kinetic_energy": "H 58%, O 39%", "motion": "bends H₅B₃O₈ groups"}, {"frequency_cm-1": 738, "symmetry": "Ag", "relative_intensity": null, "raman_active": true, "kinetic_energy": "H 67%, B 21%", "motion": "bends H₅B₃O₈ groups"}, {"frequency_cm-1": 788, "symmetry": "Ag", "relative_intensity": null, "raman_active": true, "kinetic_energy": "H 86%", "motion": "bends H₅B₃O₈ groups"}, {"frequency_cm-1": 805, "symmetry": "Au", "relative_intensity": 11, "raman_active": false, "kinetic_energy": "O 49%, H 37%", "motion": "stretches B–O"}, {"frequency_cm-1": 807, "symmetry": "Ag", "relative_intensity": null, "raman_active": true, "kinetic_energy": "O 54%, H 27%, B 19%", "motion": "stretches B–O"}, {"frequency_cm-1": 816, "symmetry": "Au", "relative_intensity": 2, "raman_active": false, "kinetic_energy": "H 69%, O 21%"}, {"frequency_cm-1": 819, "symmetry": "Au", "relative_intensity": 7, "raman_active": false, "kinetic_energy": "H 78%"}, {"frequency_cm-1": 859, "symmetry": "Ag", "relative_intensity": null, "raman_active": true, "kinetic_energy": "H 62%, O 24%"}, {"frequency_cm-1": 862, "symmetry": "Au", "relative_intensity": 13, "raman_active": false, "kinetic_energy": "H 48%, O 30%, B 23%"}, {"frequency_cm-1": 874, "symmetry": "Ag", "relative_intensity": null, "raman_active": true, "kinetic_energy": "H 39%, O 34%, B 26%", "motion": "stretches B–O"}, {"frequency_cm-1": 878, "symmetry": "Au", "relative_intensity": 7, "raman_active": false, "kinetic_energy": "H 51%, B 26%, O 23%"}, {"frequency_cm-1": 887, "symmetry": "Ag", "relative_intensity": null, "raman_active": true, "kinetic_energy": "H 53%, O 29%, B 18%", "motion": "bends H₅B₃O₈ groups"}, {"frequency_cm-1": 899, "symmetry": "Ag", "relative_intensity": null, "raman_active": true, "kinetic_energy": "H 68%, B 17%"}, {"frequency_cm-1": 928, "symmetry": "Ag", "relative_intensity": null, "raman_active": true, "kinetic_energy": "H 70%, O 18%"}, {"frequency_cm-1": 929, "symmetry": "Au", "relative_intensity": 11, "raman_active": false, "kinetic_energy": "H 46%, O 37%, B 16%"}, {"frequency_cm-1": 942, "symmetry": "Au", "relative_intensity": 3, "raman_active": false, "kinetic_energy": "O 37%, H 36%, B 28%", "motion": "stretches B–O"}, {"frequency_cm-1": 957, "symmetry": "Ag", "relative_intensity": null, "raman_active": true, "kinetic_energy": "B 51%, O 40%", "motion": "stretches B–O antisymmetrically"}, {"frequency_cm-1": 967, "symmetry": "Au", "relative_intensity": 14, "raman_active": false, "kinetic_energy": "H 45%, B 38%, O 17%"}, {"frequency_cm-1": 976, "symmetry": "Ag", "relative_intensity": null, "raman_active": true, "kinetic_energy": "O 51%, B 40%", "motion": "stretches B–O antisymmetrically"}, {"frequency_cm-1": 984, "symmetry": "Au", "relative_intensity": 11, "raman_active": false, "kinetic_energy": "B 59%, H 23%, O 18%", "motion": "stretches B–O antisymmetrically"}, {"frequency_cm-1": 986, "symmetry": "Au", "relative_intensity": 14, "raman_active": false, "kinetic_energy": "O 41%, B 40%, H 19%", "motion": "stretches B–O antisymmetrically"}, {"frequency_cm-1": 1003, "symmetry": "Ag", "relative_intensity": null, "raman_active": true, "kinetic_energy": "B 58%, H 25%, O 17%", "motion": "stretches B–O antisymmetrically"}, {"frequency_cm-1": 1023, "symmetry": "Ag", "relative_intensity": null, "raman_active": true, "kinetic_energy": "O 37%, B 33%, H 30%", "motion": "stretches B–O"}, {"frequency_cm-1": 1036, "symmetry": "Au", "relative_intensity": 19, "raman_active": false, "kinetic_energy": "B 37%, H 34%, O 28%", "motion": "stretches B–O"}, {"frequency_cm-1": 1065, "symmetry": "Au", "relative_intensity": 12, "raman_active": false, "kinetic_energy": "O 41%, B 40%, H 18%", "motion": "stretches B–O"}, {"frequency_cm-1": 1069, "symmetry": "Ag", "relative_intensity": null, "raman_active": true, "kinetic_energy": "B 49%, O 27%, H 23%", "motion": "stretches B–O"}, {"frequency_cm-1": 1108, "symmetry": "Au", "relative_intensity": 24, "raman_active": false, "kinetic_energy": "H 45%, B 38%, O 17%"}, {"frequency_cm-1": 1111, "symmetry": "Ag", "relative_intensity": null, "raman_active": true, "kinetic_energy": "B 39%, H 39%, O 22%"}, {"frequency_cm-1": 1116, "symmetry": "Au", "relative_intensity": 28, "raman_active": false, "kinetic_energy": "H 53%, B 29%, O 18%", "motion": "bends H₅B₃O₈ groups"}, {"frequency_cm-1": 1126, "symmetry": "Ag", "relative_intensity": null, "raman_active": true, "kinetic_energy": "H 47%, B 30%, O 23%"}, {"frequency_cm-1": 1176, "symmetry": "Au", "relative_intensity": 6, "raman_active": false, "kinetic_energy": "H 58%, B 25%, O 17%", "motion": "bends H₅B₃O₈ groups"}, {"frequency_cm-1": 1179, "symmetry": "Ag", "relative_intensity": null, "raman_active": true, "kinetic_energy": "H 76%, O 16%", "motion": "bends H₅B₃O₈ groups"}, {"frequency_cm-1": 1232, "symmetry": "Au", "relative_intensity": 8, "raman_active": false, "kinetic_energy": "H 75%", "motion": "bends H₅B₃O₈ groups"}, {"frequency_cm-1": 1232, "symmetry": "Ag", "relative_intensity": null, "raman_active": true, "kinetic_energy": "H 65%, B 25%", "motion": "bends H₅B₃O₈ groups"}, {"frequency_cm-1": 1248, "symmetry": "Au", "relative_intensity": 3, "raman_active": false, "kinetic_energy": "H 69%, B 19%", "motion": "bends H₅B₃O₈ groups"}, {"frequency_cm-1": 1278, "symmetry": "Ag", "relative_intensity": null, "raman_active": true, "kinetic_energy": "H 79%", "motion": "bends H₅B₃O₈ groups"}, {"frequency_cm-1": 1374, "symmetry": "Au", "relative_intensity": 19, "raman_active": false, "kinetic_energy": "B 68%, O 20%", "motion": "stretches B–O antisymmetrically"}, {"frequency_cm-1": 1393, "symmetry": "Ag", "relative_intensity": null, "raman_active": true, "kinetic_energy": "B 69%, O 21%", "motion": "stretches B–O antisymmetrically"}, {"frequency_cm-1": 1404, "symmetry": "Ag", "relative_intensity": null, "raman_active": true, "kinetic_energy": "B 69%, O 26%", "motion": "stretches B–O"}, {"frequency_cm-1": 1415, "symmetry": "Au", "relative_intensity": 26, "raman_active": false, "kinetic_energy": "B 68%, O 24%", "motion": "stretches B–O"}, {"frequency_cm-1": 1617, "symmetry": "Au", "relative_intensity": 3, "raman_active": false, "kinetic_energy": "H 94%", "motion": "bends H₂O groups"}, {"frequency_cm-1": 1695, "symmetry": "Ag", "relative_intensity": null, "raman_active": true, "kinetic_energy": "H 94%", "motion": "bends H₂O groups"}, {"frequency_cm-1": 3141, "symmetry": "Ag", "relative_intensity": null, "raman_active": true, "kinetic_energy": "H 93%", "motion": "stretches O–H"}, {"frequency_cm-1": 3164, "symmetry": "Au", "relative_intensity": 51, "raman_active": false, "kinetic_energy": "H 95%", "motion": "stretches O–H"}, {"frequency_cm-1": 3326, "symmetry": "Ag", "relative_intensity": null, "raman_active": true, "kinetic_energy": "H 94%", "motion": "stretches O–H"}, {"frequency_cm-1": 3346, "symmetry": "Au", "relative_intensity": 67, "raman_active": false, "kinetic_energy": "H 93%", "motion": "stretches O–H"}, {"frequency_cm-1": 3446, "symmetry": "Ag", "relative_intensity": null, "raman_active": true, "kinetic_energy": "H 94%", "motion": "stretches O–H"}, {"frequency_cm-1": 3449, "symmetry": "Au", "relative_intensity": 4, "raman_active": false, "kinetic_energy": "H 94%", "motion": "stretches O–H"}, {"frequency_cm-1": 3458, "symmetry": "Ag", "relative_intensity": null, "raman_active": true, "kinetic_energy": "H 94%", "motion": "stretches O–H"}, {"frequency_cm-1": 3465, "symmetry": "Au", "relative_intensity": 11, "raman_active": false, "kinetic_energy": "H 94%", "motion": "stretches O–H"}, {"frequency_cm-1": 3466, "symmetry": "Ag", "relative_intensity": null, "raman_active": true, "kinetic_energy": "H 94%", "motion": "stretches O–H"}, {"frequency_cm-1": 3483, "symmetry": "Au", "relative_intensity": 100, "raman_active": false, "kinetic_energy": "H 94%", "motion": "stretches O–H"}, {"frequency_cm-1": 3543, "symmetry": "Ag", "relative_intensity": null, "raman_active": true, "kinetic_energy": "H 94%", "motion": "stretches O–H"}, {"frequency_cm-1": 3548, "symmetry": "Au", "relative_intensity": 20, "raman_active": false, "kinetic_energy": "H 94%", "motion": "stretches O–H"}, {"frequency_cm-1": 3745, "symmetry": "Au", "relative_intensity": 7, "raman_active": false, "kinetic_energy": "H 94%", "motion": "stretches O–H"}, {"frequency_cm-1": 3748, "symmetry": "Ag", "relative_intensity": null, "raman_active": true, "kinetic_energy": "H 94%", "motion": "stretches O–H"}]}, "structure": {"cell": {"a": 6.416, "b": 6.546, "c": 8.17, "alpha": 86.74, "beta": 89.57, "gamma": 77.45}, "sites": [["Ca", "2i", 0.2446, 0.4907, 0.1237], ["H", "2i", 0.0538, 0.8734, 0.2854], ["H", "2i", 0.0603, 0.3345, 0.4013], ["H", "2i", 0.1516, 0.0404, 0.0849], ["H", "2i", 0.2242, 0.4552, 0.4748], ["H", "2i", 0.2699, 0.7593, 0.5604], ["H", "2i", 0.3344, 0.0795, 0.4001], ["H", "2i", 0.3574, 0.8214, 0.8442], ["B", "2i", 0.1684, 0.208, 0.8676], ["B", "2i", 0.3011, 0.5408, 0.7622], ["B", "2i", 0.4909, 0.1787, 0.6983], ["O", "2i", 0.0415, 0.8374, 0.1734], ["O", "2i", 0.1487, 0.437, 0.8453], ["O", "2i", 0.198, 0.6584, 0.6161], ["O", "2i", 0.2088, 0.1591, 0.0416], ["O", "2i", 0.2114, 0.3488, 0.3971], ["O", "2i", 0.3331, 0.0897, 0.7621], ["O", "2i", 0.3442, 0.929, 0.393], ["O", "2i", 0.3794, 0.6728, 0.8794], ["O", "2i", 0.4949, 0.3841, 0.7174]], "relaxed_in": "r²SCAN+rVV10", "starting_structure": "a measured one from the Crystallography Open Database"}, "ground_state": {"method": "r²SCAN+rVV10", "program": "dft", "energy_above_hull_meV_per_atom": 2, "magnetic_order": "none"}, "notes_on_the_results": {"notes": ["The Born charges, as means over directions and each element's atoms, are 2.30 for Ca, 0.60 for H, 2.18 for B and −1.45 for O. A line's dipole needn't follow from the mean Born charges, since their principal values run from 0.25 to 1.34 for H, from 0.88 to 2.73 for B and from −2.38 to −0.76 for O."]}, "run_times": {"this_property": ["r²SCAN+rVV10 finite-difference Γ-point phonons with their ground state (40 atoms, 32 k-points): 19 min on 16 vCPUs (Intel Xeon).", "r²SCAN DFPT permittivity and Born charges with their ground state (40 atoms, 32 k-points, further k-points of its own for the field's response): 40 s on 16 vCPUs (Intel Xeon).", "Together these used 5.2 vCPU-hours."]}}